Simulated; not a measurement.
{"fragment": "RuCl(CO)", "formula": "RuCOCl", "face": "RuAl(110)", "about": "Part of a network of reactions for the thermal atomic layer deposition of RuAl on itself. The slab was cut from the crystal at rev-vdW-DF2's lattice (a = 2.993 Å), and is 6.3 Å thick, with its lowest 50% of atoms held and Al and Ru outermost. In rev-vdW-DF2 its surface energy is 42% above that of the lowest face that was tried, (100), at chemical potentials midway between those of the film's equilibria with its two neighbouring solids. In rev-vdW-DF2's tests of this slab with Cl, CO and an adatom, a finer k-mesh than the energies' moved an energy of adsorption by up to 0.007 eV (0.4%), a wider cell (where the site was the same) by 0.01 eV (0.6%), and more held layers by 0.05 eV (2.7%), where the percentages are of those energies' mean size. The clean slab has no moment in rev-vdW-DF2, but r²SCAN+rVV10 has a magnetic state that is 1 meV an atom lower, which isn't used.", "method": "Plane-wave PAW DFT. rev-vdW-DF2 made the structures and vibrations, from starts that learned potentials proposed, and r²SCAN+rVV10, optB88-vdW and RPBE are single points on those structures. optB88-vdW is close kin to rev-vdW-DF2, so their agreement shows little, and RPBE has no dispersion, so it binds large fragments too weakly. A star marks what is adsorbed. Each fragment is alone in its cell on a clean face, where a film that grows is crowded and rough. Energies are electronic, with no zero-point energy unless they say so. The slab is Al32Ru32, with its lowest 32 atoms held, in a cell of 1.01 nm² by 22.5 Å, with a dipole correction. Its k-mesh is 2×2 shifted for structures and 3×3 for energies, which are extrapolated from a Gaussian smearing of 0.2 eV. Each energy had a search for lower electronic states. rev-vdW-DF2's also tested for a magnet, and the other methods have spin only where it found one. Free molecules and solids were relaxed in rev-vdW-DF2 too, in cells and meshes of their own, and each method has one cutoff for them and the slab. Atoms count as bonded within 1.22 times the sum of their covalent radii plus 0.1 Å, and hollows of different stacking aren't told apart. Wavenumbers are with the slab held still, so by the reduced mass the stretch of a bond to one of its atoms is too low, by up to about half where that atom is much the lighter.", "search": "The learned potential PET-MAD relaxed 112 starts, which were made by docking it at random sites. It then tried 64 changes to the lowest. Another learned potential relaxed 144 more starts. DFT relaxed 5 of the proposed structures.", "known_errors": ["Against 9 binding energies of H, O and small molecules on Ru, Rh and Ir, derived from measurements, the mean absolute error was 0.33 eV (29% of the mean size) in rev-vdW-DF2, 0.49 (43%) in r²SCAN+rVV10, 0.33 (29%) in optB88-vdW and 0.29 (25%) in RPBE. In rev-vdW-DF2, all of them were too strong. RPBE's error is mostly that of NH₃ and two alkanes, which it binds too weakly or not at all. In rev-vdW-DF2, 7 differences between them of over 0.2 eV (0.61 on average) were 25% off, and 100% had the right sign. So rev-vdW-DF2 missed our pass mark (0.2 eV and 25%, with differences under 50% off and 85% right in sign). Trends between faces are barely tested. No measured case had a halogen, a precursor or a large ligand, or was on Mo or a compound.", "In all 26 whole reactions that were checked against tabulated enthalpies (of metal halides, carbonyls and RuO₄), all four methods put the way from the gaseous precursor to the film too far uphill, by a mean 1.6 to 1.9 eV a molecule (47% to 57% of the mean size). Their spread doesn't show this error, and how it's shared among the steps is unknown.", "A random 75 early fragments were searched again, about three times as hard and from another seed. In rev-vdW-DF2 that found a state over 0.1 eV lower (3% of a mean formation energy) in 6 of them, by at most 0.8 eV. The larger ones among them had had about 50 to 65 starts on PET-MAD, where later ones have 112."], "first_starts_that_became_something_else_on_PET-MAD": {"Ru(CO)* + Cl*": 2}, "formation_energy_eV": {"reaction": "Ru(solid) + CH4(g) + H2O(g) + HCl(g) → RuCl(CO)* + 3.5 H2(g)", "rev-vdW-DF2": 0.63, "r²SCAN+rVV10": 0.62, "optB88-vdW": 0.5, "RPBE": 1.37, "range": "0.87 eV, 112% of their mean size (0.13 eV without RPBE)", "signs": "agree"}, "in_rev-vdW-DF2": {"bonded": "Ru to 2 Al and 2 Ru; C to 1 Al and 2 Ru; O to 1 Ru; Cl to 1 Ru", "bonds_to_the_slab_Å": {"Ru1–Al(s)": [2.44, 2.46], "Ru1–Ru(s)": [2.68, 2.8], "C2–Ru(s)": [2.02, 2.4], "C2–Al(s)": [2.37], "O3–Ru(s)": [2.24], "Cl4–Ru(s)": [2.44]}, "own_bonds_Å": {"Ru1–C2": 1.96, "C2–O3": 1.25, "Ru1–Cl4": 2.35}, "bader_charge_e": -1.61, "bader_charges_e": {"Ru1": -0.37, "C2": 0.32, "O3": -1.08, "Cl4": -0.48}, "work_function_eV": {"clean": 4.91, "with_it": 5.14}, "d_band_centre_of_the_bonded_atoms_when_clean_eV": -0.83, "largest_move_of_a_slab_atom_Å": 0.19, "wavenumbers_cm-1": "55 101 117 161 181 186 257 292 372 413 524 1445", "poses_and_their_eV_above_it_on_the_structures_mesh": [["Ru to 2 Al and 2 Ru; C to 1 Al and 2 Ru; O to 1 Ru; Cl to 1 Ru", 0.0], ["Ru to 2 Al and 2 Ru; C to 1 Al and 2 Ru; O to 1 Ru; Cl to 2 Ru", 0.02], ["Ru to 1 Al and 2 Ru; C to 1 Ru; Cl to 1 Ru", 0.06], ["Ru to 2 Al and 2 Ru; C to 1 Ru; Cl to 1 Ru", 0.24]], "structure_Å": "Ru1 0.00 0.00 1.83; C2 0.62 -1.84 1.59; O3 0.42 -2.92 2.18; Cl4 -1.48 1.68 2.56; Al(s) -0.91 -1.18 -0.10; Al(s) 1.03 1.27 0.00; Ru(s) -1.64 1.30 0.15; Ru(s) 1.80 -1.22 0.07; Ru(s) 0.11 -3.63 0.08"}, "run_times": ["a search for a fragment's poses with the learned potential PET-MAD (68 atoms): 425 s on 16 vCPUs (AMD EPYC).", "relaxations with a learned potential, and not DFT (68 atoms): 25 s on one shared H100.", "rev-vdW-DF2 relaxation of a slab, 6 runs (64 to 68 atoms): 22 to 651 s each on 16 vCPUs (AMD EPYC, Intel Xeon).", "rev-vdW-DF2 single point on a slab, with a search for lower electronic states, 4 runs (64 to 68 atoms): 40 to 566 s each on 16 vCPUs (AMD EPYC, Intel Xeon).", "r²SCAN+rVV10 single point on a slab, with a search for lower electronic states, 2 runs (64 to 68 atoms): 60 to 82 s each on 16 vCPUs (AMD EPYC).", "optB88-vdW single point on a slab, with a search for lower electronic states, 2 runs (64 to 68 atoms): 61 to 74 s each on 16 vCPUs (Intel Xeon).", "RPBE single point on a slab, with a search for lower electronic states, 2 runs (64 to 68 atoms): 22 to 37 s each on 16 vCPUs (Intel Xeon).", "rev-vdW-DF2 force constants of an adsorbate by finite differences in the DFT code (68 atoms): 266 s on 16 vCPUs (Intel Xeon)."]}